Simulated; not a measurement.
{"material": "amorphous Si₆₅Al₃₅ oxynitride with 53% N", "nominal_atomic_percent": {"Al": 14.33, "N": 31.3, "O": 27.76, "Si": 26.61}, "how_its_cells_were_made": "The learned potential PET-MAD-S 1.6 cooled 6 melts of about 102 atoms (starting temperature 3800 to 4200 K) at 84 to 91 K/ps, with its pressure corrected to DFT's, to 45% of their starting temperature, and then to 300 K in a few ps. VASP, in r²SCAN+rVV10 without spin, then relaxed each glass's atoms and volume at 0 K. Springs kept the hot anions from pairing. So fast a quench leaves more disorder than a real glass has, and the composition may really crystallise or unmix.", "cell": "Number 4 of 6. One cell's values scatter about the glass's.", "atoms_in_the_cell": {"Al": 14, "N": 32, "O": 27, "Si": 27}, "structure": {"method": "A learned potential's quench, last relaxed in r²SCAN+rVV10 by our DFT code.", "cubic_cell_side_angstrom": 10.533, "positions_angstrom": {"Al": [[6.39, 8.11, 9.54], [5.98, 4.8, 9.4], [3.09, 4.28, 9.5], [8.67, 6.62, 3.89], [4.61, 2.8, 3.55], [2.23, 1.77, 2.43], [2.29, 8.16, 6.31], [9.85, 8.93, 6.96], [0.6, 0.4, 4.76], [4.62, 6.92, 7.99], [8.24, 2.85, 9.11], [3.91, 10.03, 8.62], [5.06, 2.71, 0.74], [7.85, 3.04, 6.03]], "N": [[3.2, 6.4, 6.73], [8.56, 10.02, 6.29], [2.59, 3.79, 7.89], [7.84, 8.12, 4.49], [9.81, 7.03, 2.51], [9.98, 9.63, 1.08], [4.13, 9.56, 2.31], [7.25, 4.73, 6.38], [4.12, 5.74, 9.45], [6.45, 6.4, 8.52], [1.66, 1.25, 8.67], [0.36, 2.24, 4.45], [6.64, 1.58, 6.32], [0.52, 7.8, 6.2], [4.79, 4.49, 4.72], [10.26, 9.42, 8.74], [6.93, 0.55, 8.53], [1.11, 1.49, 0.95], [8.46, 4.74, 9.04], [6.28, 3.06, 8.95], [10.01, 9.72, 3.88], [3.38, 2.81, 10.35], [4.02, 1.74, 2.0], [5.96, 0.8, 0.55], [3.66, 6.88, 1.59], [4.97, 8.62, 8.54], [5.56, 4.76, 0.76], [1.98, 4.62, 5.38], [4.2, 1.22, 7.87], [8.77, 1.42, 10.32], [5.82, 7.56, 0.64], [1.64, 8.36, 2.7]], "O": [[7.77, 9.31, 10.08], [9.9, 4.22, 2.8], [9.59, 5.71, 5.08], [0.47, 5.41, 7.44], [3.11, 6.66, 4.09], [10.45, 5.22, 0.43], [0.58, 10.48, 6.51], [5.81, 6.81, 5.68], [2.97, 9.1, 5.0], [9.37, 1.64, 2.35], [5.66, 9.53, 5.46], [2.4, 9.32, 7.84], [8.86, 6.9, 7.26], [3.38, 0.11, 10.4], [8.04, 5.16, 1.17], [7.1, 5.47, 3.57], [4.83, 1.37, 4.49], [7.33, 0.24, 4.04], [2.73, 3.04, 3.58], [8.77, 2.23, 7.43], [2.36, 1.97, 6.02], [9.09, 7.26, 10.13], [1.99, 0.36, 3.52], [1.55, 5.5, 2.34], [6.16, 3.22, 2.51], [8.31, 2.92, 4.41], [5.52, 7.72, 3.39]], "Si": [[2.77, 9.46, 3.43], [9.97, 0.95, 1.0], [1.77, 3.03, 4.91], [4.89, 8.06, 1.97], [9.44, 8.88, 10.15], [2.39, 6.83, 2.65], [4.68, 6.23, 0.46], [1.99, 5.06, 7.01], [8.99, 5.64, 10.4], [1.05, 10.31, 8.07], [2.31, 1.49, 10.26], [7.78, 5.72, 7.71], [6.19, 8.14, 4.78], [7.93, 0.72, 7.17], [10.5, 5.51, 2.06], [10.21, 6.4, 6.38], [6.05, 0.54, 5.02], [8.46, 9.69, 4.57], [9.6, 2.77, 3.49], [7.33, 0.45, 10.18], [2.76, 2.11, 7.59], [6.75, 4.68, 2.05], [5.79, 1.73, 7.97], [10.46, 8.68, 2.55], [6.23, 5.29, 5.12], [4.5, 0.32, 1.25], [3.45, 5.49, 5.12]]}}, "density": {"method": "The volume that VASP's r²SCAN+rVV10 gave after the learned potential's quench.", "known_error": "It was 4% from the measured density (root mean square) in 45 oxide glasses and dense films.", "g_per_cm3": 2.86}, "thermal_conductivity": {"method": "Calculated by the harmonic theory of Allen and Feldman, in r²SCAN+rVV10 without spin, by our plane-wave PAW DFT code. That relaxed the cell's atoms again at its volume, to 0.003 eV/Å, and found its force constants by perturbation theory, at 500 eV and Γ. They were interpolated to 4×4×4 wavevectors, with the long-ranged forces of the Born charges. A mode's diffusivity sums its couplings to the others by the heat flux, and we gave that sum's delta function a Gaussian's standard deviation of 1.7 meV, which is four spacings of the lower half of the modes. The modes have Bose–Einstein statistics, and the structure is frozen at every temperature. Anharmonicity, the long free paths of sound waves, any electrons' heat and a film's interfaces are left out.", "known_error": "It usually reads low, and it failed its check on films. For about 55 bulk oxide glasses at room temperature, it gave a median 0.8 of the measured value, and 0.65 to 1.1 for eight in ten. About a quarter of those were measured as diffusivities, which we multiplied by our own heat capacities. For 19 oxide and nitride films the median was 0.8 too, but that range was 0.5 to 1.6, and it predicted the changes between one laboratory's films no better than assuming none. In–Zn and In–Ga–Zn oxides read 0.45 to 0.75, and no oxide of Hf or Zr could be checked. Other temperatures are nearly unchecked, and the cold values can be much lower still, as Si₃N₄'s was at 100 K.", "cautions": ["Some of these results are doubtful; see the notes after them."], "at_300_k_w_per_m_k": 1.26, "along_x_y_and_z_at_300_k_w_per_m_k": [1.23, 1.31, 1.23], "by_temperature_w_per_m_k": {"100 K": 0.493, "150 K": 0.776, "200 K": 0.987, "250 K": 1.14, "300 K": 1.26, "400 K": 1.41, "500 K": 1.5, "600 K": 1.56}, "notes_on_the_results": {"cautions": ["In this cell, halving or doubling the Gaussian changes the value at 100 K by 10%."]}}, "dielectric_response": {"method": "Perturbation theory in r²SCAN+rVV10 by our DFT code, on a shifted 2×2×2 mesh, with the ions' part from the harmonic modes at Γ. One soft mode can dominate that part in a cell.", "known_error": "These weren't themselves checked against measurements. In 356 oxide cells both constants were a median 2% above those of a method in VASP, whose static constant erred by about 25% against measured oxides. That one was 1.6 to 1.8 times too high for five of nine films with much La or Zr, and only 0.4 to 0.6 of the four highest measured constants, those of Nb₂O₅, SrTa₂O₆, LaLuO₃ and a bismuth borate.", "electronic_dielectric_constant": 3.32, "static_dielectric_constant": 8.19, "mean_born_charges_e": {"Al": 2.72, "N": -2.26, "O": -1.94, "Si": 3.21}}, "run_times": ["r²SCAN+rVV10 relaxation, perturbation theory with a field and Allen–Feldman sums in our DFT code (100 atoms): 333 s on 16 vCPUs (AMD EPYC)."]}